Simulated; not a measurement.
{"formula": "Ba2CaWO6", "space_group": "I4/m", "property": "Seebeck coefficient against doping and temperature", "of": {"carriers": "electrons"}, "method": {"name": "Boltzmann equation at a constant relaxation time, on r²SCAN's bands with spin–orbit coupling", "program": "The DFT code and BoltzTraP2 26.3.1"}, "notes": ["BoltzTraP2 interpolated the bands from 255 k-points that symmetry leaves distinct, and misses further points near the edges by about 1 meV.", "Each mass is that of one parabolic band with as many electrons and the same conductivity or Seebeck coefficient.", "The values without an axis are for grains of all orientations side by side.", "While one sign of carrier conducts, the coefficient depends on how the relaxation time changes with energy, and not on its length. The second set of values has scattering in proportion to the density of states, which in doped crystals missed measurements by more, nearly always falling short, and sometimes had the wrong sign.", "The highest power factor is sought among the dopings of 10¹⁷ to 10²¹ per cm³ that give the coefficient the carriers' own sign, and leave the Fermi level within 0.5 eV of the gap.", "Doping only moves the Fermi level in the static crystal's bands, which is crude at 10²¹ per cm³. Phonon drag and polarons are left out, and whether the crystal can be so doped or so heated isn't calculated.", "The remaining notes are on the crystal's structure and ground state.", "In a wide-gap oxide of Ti, V, Nb, Ta, Mo or W, the gap in r²SCAN is typically 0 to 15% below the measured edge of absorption, by our tests."], "caution": "Some of these results are doubtful; see the notes after them.", "values": {"net_doping_per_cm3": [1e+18, 1e+19, 1e+20, 1e+21], "seebeck_coefficient_microvolt_per_K": {"300 K": [-589, -392, -207, -72], "600 K": [-692, -494, -300, -129], "900 K": [-746, -547, -350, -164]}, "seebeck_coefficient_with_scattering_by_density_of_states_microvolt_per_K": {"300 K": [-517, -321, -144, -31], "600 K": [-620, -422, -230, -69], "900 K": [-677, -478, -283, -104]}, "seebeck_coefficient_by_axis_microvolt_per_K": {"a": {"300 K": [-596, -400, -213, -73], "600 K": [-698, -500, -305, -131], "900 K": [-750, -552, -355, -168]}, "c": {"300 K": [-579, -382, -197, -69], "600 K": [-683, -485, -291, -124], "900 K": [-738, -540, -344, -159]}}, "conductivity_over_relaxation_time_1e18_per_ohm_m_s": {"300 K": [0.03, 0.3, 2.9, 26], "600 K": [0.027, 0.27, 2.7, 24], "900 K": [0.024, 0.24, 2.3, 21]}, "conductivity_over_relaxation_time_by_axis_1e18_per_ohm_m_s": {"a": {"300 K": [0.026, 0.26, 2.6, 25], "600 K": [0.025, 0.25, 2.5, 23], "900 K": [0.022, 0.22, 2.2, 20]}, "c": {"300 K": [0.038, 0.38, 3.6, 29], "600 K": [0.032, 0.32, 3.1, 26], "900 K": [0.027, 0.26, 2.6, 23]}}, "fermi_level_above_the_conduction_band_bottom_eV": {"300 K": [-0.11, -0.05, 0.02, 0.15], "600 K": [-0.28, -0.16, -0.04, 0.13], "900 K": [-0.48, -0.3, -0.12, 0.09]}, "conductivity_mass_in_electron_masses": {"300 K": [0.94, 0.94, 0.96, 1.1], "600 K": [1.0, 1.0, 1.1, 1.2], "900 K": [1.2, 1.2, 1.2, 1.3]}, "seebeck_mass_in_electron_masses": {"300 K": [2.1, 2.1, 2.2, 2.5], "600 K": [2.3, 2.3, 2.4, 2.5], "900 K": [2.3, 2.3, 2.4, 2.3]}, "highest_power_factor_over_relaxation_time_1e10_W_per_m_K2_s": {"300 K": 15, "600 K": 40, "900 K": 57}, "doping_at_that_power_factor_per_cm3": {"300 K": 3e+20, "600 K": 8e+20, "900 K": 1e+21}, "seebeck_coefficient_at_that_power_factor_microvolt_per_K": {"300 K": -125, "600 K": -144, "900 K": -167}, "gap_of_these_bands_eV": 3.32}, "structure": {"cell": {"a": 5.928, "c": 8.44}, "sites": [["Ba", "4d", 0, 0.5, 0.25], ["Ca", "2a", 0, 0, 0], ["W", "2b", 0, 0, 0.5], ["O", "4e", 0, 0, 0.2716], ["O", "8h", 0.2442, 0.2998, 0]], "relaxed_in": "r²SCAN", "starting_structure": "a measured one from the Crystallography Open Database"}, "ground_state": {"method": "r²SCAN", "program": "dft", "energy_above_hull_meV_per_atom": 0, "magnetic_order": "none"}, "notes_on_the_results": {"notes": ["The bands have a gap of 3.32 eV, against a gap of 3.34 eV without spin–orbit coupling.", "Within 0.3 eV of their bottom, the conduction bands have minima at the zone-boundary point k = (0.5, 0.5, 0) (2 valleys), at the zone-boundary point k = (0, 0, 1) (one valley, 0.04 eV higher) and at Γ (one valley, 0.26 eV higher). Here k is in the reciprocal axes of the conventional cell. Valleys with a barrier of under 15 meV between them count as one."], "on_the_method": {"known_error": "In our only tests with gaps over 1 eV in r²SCAN, on three oxides and TiCoSb, whose gaps reach 2.2 eV, it fell short of all 14 measured coefficients, typically by a third."}}, "run_times": {"this_property": ["r²SCAN+SOC single point with band energies, 3 runs (10 atoms, 4×4×4 k-mesh): from 9 s (bands at 39 k-points) to 22 s (bands at 204 k-points) on 16 vCPUs (AMD EPYC), summing to 40 s.", "BoltzTraP2, band interpolation and Boltzmann transport (10 atoms, 12 bands, 255 irreducible k-points): 11 s on 4 vCPUs (Intel Xeon).", "BoltzTraP2, band interpolation and search for valleys (10 atoms, 12 bands, 255 irreducible k-points): 3 s on 4 vCPUs (Intel Xeon).", "Together these used 12 vCPU-minutes."]}}